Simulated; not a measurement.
{"formula": "ZrNbW14", "space_group": "Cmmm", "property": "relaxed structure and formation energy", "method": {"name": "r²SCAN", "program": "dft", "known_error": "On alloys and other crystals with few anions or none in our tests, it missed measured formation enthalpies by 0.05 eV per atom and volumes by 1.5% on average. Its competing phases and elements may have used any of our builds. Put on one zero, their energies agreed within 0.13 meV per atom in nine of ten, but about one magnetic run in fifty ended in another state."}, "notes": ["A learned potential took the relaxation's first steps, and DFT finished it. No distortion of lower symmetry was looked for, except any that an order of spins or orbitals brings, so the crystal may be unstable against one.", "The values with spin–orbit coupling rest on a further run, with no atom moved. All the others leave it out.", "The hull is built from a list of measured and predicted phases of these elements, in the same method. Most of those were relaxed by a learned potential and then loosely by DFT, which in a few left the potential's cell as it was.", "In our tests the cohesive energies of 22 transition metals missed by 0.4 eV per atom on average, and a compound carries its elements' errors in proportion.", "The states at the Fermi level are averaged over about 0.1 eV.", "A label such as W1 counts that element's sites, in the structure's order.", "The formation energy is relative to ω-Zr (lower in r²SCAN than its usual form), bcc Nb and bcc W.", "Our list of phases has no other structure of this formula, so none was compared."], "structure": {"cell": {"a": 6.375, "b": 9.038, "c": 9.044}, "sites": [["Zr", "2a", 0, 0, 0], ["Nb", "2b", 0.5, 0, 0], ["W", "2c", 0.5, 0, 0.5], ["W", "2d", 0, 0, 0.5], ["W", "4e", 0.25, 0.25, 0], ["W", "4f", 0.25, 0.25, 0.5], ["W", "8n", 0, 0.2501, 0.2525], ["W", "8o", 0.2516, 0, 0.2574]], "relaxed_in": "r²SCAN", "before_relaxation": {"source": "a calculated one from the Alexandria database", "space_group": "Cmmm", "cell": {"a": 6.403, "b": 9.078, "c": 9.096}, "sites": [["Zr", "2a", 0, 0, 0], ["Nb", "2b", 0.5, 0, 0], ["W", "2c", 0.5, 0, 0.5], ["W", "2d", 0, 0, 0.5], ["W", "4e", 0.25, 0.25, 0], ["W", "4f", 0.25, 0.25, 0.5], ["W", "8n", 0, 0.2501, 0.2524], ["W", "8o", 0.2516, 0, 0.2569]]}}, "values": {"formation_energy_eV_per_atom": 0.009, "energy_above_hull_meV_per_atom": 53, "cohesive_energy_eV_per_atom": 7.72, "band_gap_eV": 0.0, "states_at_fermi_level_per_eV_per_atom": 0.37, "unenhanced_sommerfeld_coefficient_mJ_per_K2_per_mol_of_atoms": 0.86, "density_g_per_cm3": 17.58, "volume_Å3_per_atom": 16.29, "magnetic_order": "none", "formation_energy_with_spin_orbit_eV_per_atom": 0.015, "band_gap_with_spin_orbit_eV": 0.0, "states_at_fermi_level_with_spin_orbit_per_eV_per_atom": 0.35, "dimensions_of_bonding": 3, "is_polar": false, "nearest_neighbours_Å": {"W–W": 2.71, "Nb–W": 2.77, "Zr–W": 2.77}, "neighbours": {"Zr": "12 W (4 at 2.77, 4 at 2.83 and 4 at 3.21 Å) and 2 Nb at 3.19 Å", "Nb": "12 W (4 at 2.77, 4 at 2.82 and 4 at 3.21 Å) and 2 Zr at 3.19 Å", "W1, W2 and W4": "14 W (8 at 2.71 to 2.77 and 6 at 3.15 to 3.19 Å)", "W3": "2 Zr at 2.77 Å, 2 Nb at 2.77 Å and 10 W (4 at 2.79, 2 at 3.19 and 4 at 3.24 Å)", "W5": "12 W (8 at 2.75 to 2.79 and 4 at 3.18 to 3.19 Å), 1 Nb at 3.21 Å and 1 Zr at 3.21 Å", "W6": "12 W (6 at 2.71 to 2.77 and 6 at 3.15 to 3.24 Å), 1 Nb at 2.82 Å and 1 Zr at 2.83 Å"}, "lowest_mixture_of_other_formulas": [{"formula": "W", "share_of_atoms": 0.438}, {"formula": "NbW5", "space_group": "Cmmm", "share_of_atoms": 0.375, "formation_energy_eV_per_atom": -0.05, "structure_is_from": "Alexandria"}, {"formula": "ZrW2", "space_group": "Fd-3m", "share_of_atoms": 0.188, "formation_energy_eV_per_atom": -0.135, "structure_is_from": "the Materials Project"}], "energy_above_that_mixture_meV_per_atom": 53}, "notes_on_the_results": {"notes": ["No lower state came from starting with parallel spins."]}, "run_times": {"relaxation_and_ground_state": ["The learned potential PET-MAD, first guess at the structure, which DFT may not use (16 atoms): 10 s on 4 vCPUs (AMD EPYC).", "r²SCAN single point, 2 runs (16 atoms): 24 s (144 k-points, light settings) and 26 s (32 k-points, spin-polarised) on 4 vCPUs (Intel Xeon).", "r²SCAN single point, 3 runs (16 atoms): from 8 s (144 k-points, spin-polarised, light settings) to 16 s (864 k-points) on 16 vCPUs (AMD EPYC), summing to 32 s.", "r²SCAN relaxation, 2 runs (16 atoms): 16 s (144 k-points, 5 steps) and 58 s (864 k-points, 4 steps) on 16 vCPUs (Intel Xeon).", "r²SCAN single point with band energies (16 atoms, 180 k-points, bands at 154 k-points): 15 s on 16 vCPUs (AMD EPYC).", "r²SCAN single point with density of states (16 atoms, 108 k-points, 864-point k-mesh for the density of states): 13 s on 16 vCPUs (AMD EPYC).", "r²SCAN+SOC single point with density of states (16 atoms, 108 k-points, 864-point k-mesh for the density of states): 2.4 min on 16 vCPUs (Intel Xeon).", "Together these used 78 vCPU-minutes."]}}